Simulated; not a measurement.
{"formula": "C16H32CoN2O16P4", "space_group": "P-1", "property": "magnetic ground state among collinear orders", "method": {"name": "r²SCAN+rVV10", "program": "dft", "known_error": "On insulators without a U in our tests, it told rightly whether a magnet has a net moment or is an antiferromagnet in 124 of 135, missed measured ordered moments by 0.4 μB on average, and gave an order to 9 of 22 that really have none. Its competing phases and elements may have used any of our builds. Put on one zero, their energies agreed within 0.13 meV per atom in nine of ten, but about one magnetic run in fifty ended in another state."}, "notes": ["The moments are spins alone, and a site's is that within a sphere whose radius is about 0.4 of its atom's shortest bond.", "Without a U, the gap in r²SCAN+rVV10 of a compound with moments on an open d shell can be several times too narrow."], "caution": "Some of these results are doubtful; see the notes after them.", "values": {"magnetic_order": "ferromagnetic", "kind_of_order_is_decided_in_this_method": false, "net_moment_μB_per_formula_unit": 3.0, "magnetisation_T": 0.052, "site_moments_μB": {"Co": 2.61}, "list_of_orders": [{"order": "spins opposed in none of the Co–Co pairs at 7.21 Å, all at 7.60 Å and all at 13.13 Å", "energy_meV_per_magnetic_atom": -0.1}, {"order": "spins opposed in all of the Co–Co pairs at 7.21 Å, all at 7.60 Å and all at 13.13 Å", "energy_meV_per_magnetic_atom": -0.1}, {"order": "spins opposed in all of the Co–Co pairs at 7.21 Å, all at 7.60 Å and none at 13.13 Å", "energy_meV_per_magnetic_atom": -0.1}, {"order": "spins opposed in none of the Co–Co pairs at 7.21 Å, all at 7.60 Å and none at 13.13 Å", "energy_meV_per_magnetic_atom": 0.0}, {"order": "parallel spins", "energy_meV_per_magnetic_atom": 0}]}, "structure": {"cell": {"a": 7.213, "b": 7.599, "c": 13.131, "alpha": 82.96, "beta": 75.68, "gamma": 73.53}, "sites": [["N", "2i", 0.1271, 0.7123, 0.237], ["H", "2i", -0.0044, 0.2834, 0.3486], ["H", "2i", 0.023, 0.8094, 0.2049], ["H", "2i", 0.0944, 0.5206, 0.8746], ["H", "2i", 0.1274, 0.5867, 0.2126], ["H", "2i", 0.1765, 0.9563, 0.7128], ["H", "2i", 0.24, 0.0744, 0.4405], ["H", "2i", 0.2482, 0.6638, 0.9622], ["H", "2i", 0.264, 0.7369, 0.2017], ["H", "2i", 0.2998, 0.5012, 0.5511], ["H", "2i", 0.3103, 0.1234, 0.6816], ["H", "2i", 0.351, 0.9543, 0.5918], ["H", "2i", 0.3782, 0.7861, 0.9798], ["H", "2i", 0.3617, 0.3755, 0.2941], ["H", "2i", 0.4068, -0.007, 0.199], ["H", "2i", 0.4835, 0.3651, 0.3959], ["H", "2i", 0.5088, 0.5275, 0.2882], ["Co", "1a", 0, 0, 0], ["C", "2i", 0.0286, 0.7167, 0.5666], ["C", "2i", 0.0894, 0.7155, 0.3516], ["C", "2i", 0.0826, 0.1656, 0.5941], ["C", "2i", 0.1093, 0.1668, 0.4851], ["C", "2i", 0.1954, 0.5971, 0.5104], ["C", "2i", 0.2292, 0.5937, 0.4015], ["C", "2i", 0.2373, 0.0435, 0.6482], ["C", "2i", 0.405, 0.459, 0.3415], ["P", "2i", 0.1966, 0.2087, 0.1338], ["P", "2i", 0.31, 0.2573, 0.9054], ["O", "2i", 0.0709, 0.0872, 0.1249], ["O", "2i", 0.089, 0.4043, 0.1601], ["O", "2i", 0.1585, 0.1628, 0.8973], ["O", "2i", 0.2265, 0.4715, 0.8999], ["O", "2i", 0.2456, 0.7689, 0.999], ["O", "2i", 0.3349, 0.128, 0.2114], ["O", "2i", 0.3573, 0.2124, 0.0217], ["O", "2i", 0.4918, 0.7969, 0.1694]], "relaxed_in": "r²SCAN+rVV10", "starting_structure": "a measured one from the Crystallography Open Database"}, "ground_state": {"method": "r²SCAN+rVV10", "program": "dft", "energy_above_hull_meV_per_atom": 71}, "notes_on_the_results": {"notes": ["By their coarse meshes of k-points, the list's energies can be several meV off.", "The magnetic order is undecided, since the lowest states are too close to rank with confidence. One of them has opposed spins and no net moment, and the values are for another. The spins lie 7.2 Å or more apart and hardly couple, so they would be paramagnetic at all but the lowest temperatures.", "No state is clearly lower than this one, of those found from nine collinear starts. The list's distances and energies, per Co, are from rougher runs with fewer k-points, on the structure relaxed from parallel spins. With the full k-points, and relaxed only where that promised a gain, the best other state lies 0.1 meV per Co lower. That is so slight that parallel spins are shown by convention. The list leaves out further states, from 0.0 up.", "Other spin states of Co were relaxed from the one that is given, of a net 3 μB per Co, with any net moment held. They kept its symmetry, so another distortion could lower them. The state of 1 μB lies 741 meV per Co higher."]}}